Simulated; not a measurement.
{"formula": "MnPd6Ag", "space_group": "P4/mmm", "property": "magnetocrystalline anisotropy and orbital moments", "method": {"name": "r²SCAN with spin–orbit coupling, in the projected form, by second variation, summed by tetrahedra", "program": "dft", "known_error": "On 20 ferromagnetic metals in our tests, given their measured structures and orders, it had the measured easy direction for 16 and the anisotropy constant within a factor of two for 10, but another order can reverse its sign. r²SCAN has no unique form for spins that can tilt. On 60 random magnets with small cells, in the DFT code but with smearing, older PAW data and coarser k-meshes, the spin–orbit part in its multicollinear form, which we trust less, differed from the projected form's by a median of 21%, and had the other sign for 6. In the projected form, second variation came within 10% of self-consistent runs for 56 of the 58 of those that had both."}, "notes": ["The anisotropy is for 0 K, and includes the dipolar energy. We haven't tested the orbital moments against measurements.", "An element's sites are numbered as they come in the structure.", "The remaining notes are on the crystal's structure and ground state.", "r²SCAN can give a metal moments that are too large, or that the real one lacks, and can choose the wrong order."], "structure": {"cell": {"a": 3.924, "c": 7.88}, "sites": [["Mn", "1a", 0, 0, 0], ["Pd", "1c", 0.5, 0.5, 0], ["Pd", "1d", 0.5, 0.5, 0.5], ["Pd", "4i", 0, 0.5, 0.2438], ["Ag", "1b", 0, 0, 0.5]], "relaxed_in": "r²SCAN", "starting_structure": "a calculated one from the Alexandria database"}, "values": {"anisotropy_constant_MJ_per_m3": -0.14, "anisotropy_energy_meV_per_magnetic_atom": -0.11, "easy_plane_at_right_angles_to": "c", "direction_is_clear_of_the_k_point_error": true, "orbital_moments_μB": {"spins along c": {"Mn": 0.015, "Pd1": 0.019, "Pd3": 0.015}, "spins along a": {"Mn": 0.016, "Pd1": 0.022, "Pd3": 0.016}}}, "ground_state": {"method": "r²SCAN", "program": "dft", "energy_above_hull_meV_per_atom": 14, "magnetic_order": "antiferromagnetic"}, "notes_on_the_results": {"notes": ["In the calculated order, spins are parallel out to 7.85 Å, and opposed in all of the Mn–Mn pairs at 7.88 Å and in none at 8.78 Å. The real crystal's pattern can be another.", "Spin–orbit coupling is added to the collinear state by second variation. In r²SCAN the spin moments within atomic spheres are Mn ±4.18, Pd1 ±0.27, Pd3 ±0.18 μB.", "The spins lie in the plane at right angles to c. Along c they cost 0.107 meV per magnetic atom more, so K = −0.142 MJ/m³, to within about 0.028 from the k-points and how they are summed.", "In meV per magnetic atom, the energy along a less that along c is made of +0.038 from spin–orbit coupling in second variation with smearing, −0.003 from removing the smearing and −0.142 from the dipolar fields between the atoms (without a sample's shape). Half the change in each element's spin–orbit energy is Mn −0.033, Pd +0.072, Ag +0.008. That splits what two elements cause together equally between them, and would add up to the first part if second order were exact.", "Orbital moments are means over a site's atoms, projected on orthogonalised (Löwdin) atomic orbitals, in second variation, and positive where parallel to the atom's spin.", "The dipolar part is summed over the spin density of the run without spin–orbit coupling. It leaves out each atom's field on itself, taking an atom to be all the points that lie nearest to it.", "In its projected form, r²SCAN sees the spin density only along the direction that is being tested, so a tilt of the spins away from that direction has no exchange field.", "The finest k-mesh has 1,600 points. The directions' energies are summed on it by tetrahedra, which have no smearing but converge more slowly with the k-mesh. The density, the spin and orbital moments and the elements' shares have a Gaussian smearing of 0.1 eV. The PAW data and the cutoff, of 528 eV, are the defaults of the DFT code."]}, "run_times": {"this_property": ["r²SCAN single point (16 atoms, 200 k-points, spin-polarised): 39 s on 8 vCPUs (Intel Xeon).", "NumPy and SciPy, dipolar sum over the spin density: 10 s on 8 vCPUs (Intel Xeon).", "r²SCAN single point with force-theorem magnetic anisotropy, continued from the converged state (16 atoms, 200 k-points, 1,600-point k-mesh for the non-self-consistent bands, spin-polarised): 10 min on 8 vCPUs (Intel Xeon).", "Together these used 89 vCPU-minutes."]}}